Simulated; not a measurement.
{"formula": "KYb2F7", "space_group": "Cmmm", "property": "Bader charges", "method": {"name": "r²SCAN, with Bader's analysis of the density", "program": "our DFT code", "known_error": "In our tests on over 100 crystals, our DFT code's and VASP's mean charges of an element differed by 0.01 e in the median, and by about 0.3 e at most, in perchlorates, where our DFT code's match a calculation with all the electrons."}, "notes": ["A Bader charge is not an oxidation state: in a salt it's usually smaller, and in an alloy it also counts how the atoms share the space.", "Our own script averages the atoms' charges, and gives any maximum of the density on a bond between two like atoms of a non-metal or metalloid to those atoms.", "The values leave out spin–orbit coupling.", "The remaining notes are on the crystal's structure and ground state.", "A real form can lie above another if it is made at high pressure or temperature. DFT can also misrank two forms, as r²SCAN puts rutile above anatase, and hcp Co above bcc.", "r²SCAN binds trivalent Yb too weakly, by about 0.6 eV for each Yb atom beyond its usual error, and divalent YbCl₂ by 0.4, in our tests against measurement. It also puts Yb's filled 4f levels too high, which narrows the gap of a compound of divalent Yb or closes it.", "Beside the open 4f shell of trivalent Ce, Eu or Yb, the gap in r²SCAN usually opens at the 4f levels, and was 4 to 8 times too narrow in our tests on five oxides.", "With spin–orbit coupling a gap in r²SCAN is usually too narrow, so it needn't be nearer the real one than the gap without.", "r²SCAN can choose the wrong magnetic order, or give one to a crystal that really has none."], "caution": "The crystal's structure or ground state is in some doubt; see the notes after the results.", "values": {"mean_charges_e": {"K": 0.93, "Yb": 2.35, "F": -0.8}, "mean_basin_volumes_Å3": {"K": 21.7, "Yb": 11.7, "F": 16.1}}, "structure": {"cell": {"a": 6.891, "b": 11.078, "c": 4.264}, "sites": [["K", "2a", 0, 0, 0], ["Yb", "4j", 0, 0.306, 0.5], ["F", "2c", 0.5, 0, 0.5], ["F", "4i", 0, 0.2907, 0], ["F", "8q", 0.1889, 0.1433, 0.5]], "relaxed_in": "r²SCAN", "starting_structure": "a measured one from the Crystallography Open Database"}, "ground_state": {"method": "r²SCAN", "program": "our DFT code", "energy_above_hull_meV_per_atom": 41, "magnetic_order": "ferromagnetic", "kind_of_order_is_decided_in_this_method": false}, "notes_on_the_results": {"notes": ["The basins leave out 3% of the cell, where the density is under 0.001 electrons per bohr³.", "The remaining notes are on the crystal's structure and ground state.", "The crystal's relaxation began in space group P2 with 10 atoms in the primitive cell, and ended within 0.03 Å of the higher symmetry of space group Cmmm.", "The crystal lies 41 meV per atom above another structure of this formula, one built by analogy with a form of KTm₂F₇, in space group C2/m, which is not calculated here and has a learned potentials' estimate. Such an estimate is often off by about 20 meV per atom. The estimate rests on a structure that a learned potential relaxed, and DFT didn't.", "One compound that might be among its lowest competing phases, KYbF₄ (space group P3_2, with 108 atoms in its primitive cell), went uncalculated, so the energy above the hull may be too low.", "The magnetic order is undecided, since the lowest states are too close to rank with confidence."]}, "run_times": {"this_property": ["Our DFT code, r²SCAN single point with Bader charges (10 atoms, 240 k-points, spin-polarised): 69 s on 16 vCPUs (AMD EPYC)."]}}